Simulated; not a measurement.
{"formula": "ThP2S6", "space_group": "P4_2/m", "property": "lattice thermal conductivity", "of": {"temperature_K": 300}, "method": {"name": "the phonons' Boltzmann equation with three-phonon, four-phonon and isotope scattering, and wave-like tunnelling between branches, on forces from r²SCAN+rVV10", "program": "The DFT code, phono3py 4.13 and FourPhonon 1.3, with our own scripts for the force constants", "known_error": "In our test of r²SCAN near 300 K on 44 crystals that are bonded in three dimensions, it lay typically 13% above single crystals' measured values and 50% above polycrystals', and one in ten was off by a factor of 2."}, "notes": ["The crystal is taken as perfectly ordered, and any mixing of its elements on one kind of site, as in a solid solution, would usually lower the conductivity, and greatly if their masses differ widely.", "The conductivity is a mean over directions, for the perfect lattice as it is at 0 K, whether or not that survives to this temperature.", "The force constants were fitted to the forces in 78 randomly displaced supercells, with Born charges found by perturbation theory with r²SCAN.", "The strongest bonds set the cubic forces' share, which says little of a loosely held atom.", "The carriers' medians are weighted by the heat that each mode carries, and that of the free path needn't be the product of the other two. These medians follow whichever modes still carry the heat, so more scattering can raise them.", "Branches are counted from the lowest at each wavevector.", "The phonons' mesh has 405 wavevectors, and a listed mode's share of the heat is that of all its equivalent wavevectors together. The modes nearest Γ also stand for the longer waves that the mesh misses, so their shares, and those of the lowest frequencies, depend on the mesh. The four-phonon rates are sampled at random, so the lifetime and share of a mode that is scattered mostly that way can be far off.", "Tunnelling between branches is in the conductivity, and is left out of the shares of the heat and of the medians.", "An element's sites are numbered in the order in which the structure lists them.", "Wavevectors q are in the reciprocal axes of the conventional cell.", "The vibrations are calculated without spin–orbit coupling, which can shift them with such heavy atoms.", "The remaining notes are on the crystal's structure and ground state.", "The gap in r²SCAN+rVV10 is typically 20 to 30% too narrow, by our tests."], "values": {"conductivity_W_per_m_K": 1.9, "conductivity_by_axis_W_per_m_K": {"a": 1.7, "b": 1.7, "c": 2.4}, "isotopically_pure_conductivity_W_per_m_K": 1.9, "conductivity_in_100_nm_grains_W_per_m_K": 1.2, "conductivity_by_axis_within_one_100_nm_grain_W_per_m_K": {"a": 1.1, "b": 1.1, "c": 1.5}, "frequency_below_which_heat_is_carried_in_100_nm_grains_cm-1": {"50%": 34, "90%": 173}, "percent_of_heat_by_the_lowest_three_branches_in_100_nm_grains": 73, "lattice_thermal_diffusivity_mm2_per_s": 1.4, "isochoric_heat_capacity_MJ_per_m3_K": 1.34, "heat_carriers": {"median_free_path_nm": 58, "median_speed_km_per_s": 1.9, "median_lifetime_ps": 29, "percent_of_heat_capacity_that_carries_half_the_heat": 0.64}, "frequency_below_which_heat_is_carried_cm-1": {"50%": 29, "90%": 66}, "percent_of_heat_by_frequency_cm-1": {"0 to 20": 29, "20 to 40": 47, "40 to 60": 11, "60 to 80": 4, "80 to 100": 1, "100 to 120": 0, "120 to 140": 1, "140 to 160": 1, "160 to 180": 1, "180 to 200": 2, "over 200": 4}, "percent_of_heat_by_branch": {"1": 29, "2": 25, "3": 29, "4": 2, "5": 2, "6": 1, "7 to 54": 13}, "modes_that_carry_the_most_heat": [{"branch": 3, "at": "q = (1/9, 0, 1/5)", "equivalent_wavevectors": 8, "frequency_cm-1": 35, "speed_km_per_s": 3.9, "lifetime_ps": 29, "percent_of_heat": 7.2}, {"branch": 3, "at": "q = (1/9, 0, 0)", "equivalent_wavevectors": 4, "frequency_cm-1": 17, "speed_km_per_s": 3.1, "lifetime_ps": 80, "percent_of_heat": 5.8}, {"branch": 3, "at": "q = (0, 0, 1/5)", "equivalent_wavevectors": 2, "frequency_cm-1": 32, "speed_km_per_s": 4.5, "lifetime_ps": 35, "percent_of_heat": 3.8}, {"branch": 2, "at": "q = (1/9, 0, 1/5)", "equivalent_wavevectors": 8, "frequency_cm-1": 18, "speed_km_per_s": 2.0, "lifetime_ps": 55, "percent_of_heat": 3.5}, {"branch": 1, "at": "q = (1/9, 0, 1/5)", "equivalent_wavevectors": 8, "frequency_cm-1": 15, "speed_km_per_s": 1.9, "lifetime_ps": 53, "percent_of_heat": 3.1}, {"branch": 2, "at": "q = (1/9, 0, 0)", "equivalent_wavevectors": 4, "frequency_cm-1": 11, "speed_km_per_s": 2.0, "lifetime_ps": 93, "percent_of_heat": 2.9}, {"branch": 3, "at": "q = (1/9, 1/9, 1/5)", "equivalent_wavevectors": 8, "frequency_cm-1": 37, "speed_km_per_s": 3.5, "lifetime_ps": 15, "percent_of_heat": 2.6}, {"branch": 2, "at": "q = (1/9, 1/9, 0)", "equivalent_wavevectors": 4, "frequency_cm-1": 16, "speed_km_per_s": 2.1, "lifetime_ps": 81, "percent_of_heat": 2.5}], "heat_capacity_weighted_anharmonic_linewidth_percent_of_frequency": 1.9, "cubic_forces_at_classical_thermal_displacements_percent_of_harmonic": 15, "four_phonon_percent_of_heat_carrying_phonons_scattering": 18, "tunnelling_percent_of_conductivity": 5}, "structure": {"cell": {"a": 6.887, "c": 9.926}, "sites": [["Th", "2e", 0, 0, 0.25], ["P", "4j", 0.0631, 0.3501, 0], ["S", "4j", 0.1787, 0.8237, 0], ["S", "8k", 0.2205, 0.3251, 0.1697]], "relaxed_in": "r²SCAN+rVV10", "starting_structure": "a calculated one from the Materials Project"}, "ground_state": {"method": "r²SCAN+rVV10", "program": "dft", "energy_above_hull_meV_per_atom": 0, "magnetic_order": "none"}, "notes_on_the_results": {"notes": ["The conductivity would be 25% higher without four-phonon scattering, and unchanged in the relaxation-time approximation.", "Our own correction for the longest sound waves, which phono3py's mesh samples poorly, gives 15% of the conductivity.", "The grains' walls are taken to scatter every phonon. The conductivity in grains includes 0.09 W/(m K) of tunnelling, which was calculated again with the walls' scattering added to the modes' widths. The values by axis within one grain include tunnelling.", "Tunnelling isn't calculated again for the mean values without four-phonon scattering and with one isotope of each element, but is held at 0.09 W/(m K).", "By the fitted force constants, the lowest optical mode at Γ is 48 cm⁻¹, with 58% of its kinetic energy on S (58% on S2) and 39% on Th; and the lowest mode of the waves that double the cell, at X, is 21 cm⁻¹, moving the atoms mostly perpendicular to c, with 59% of its kinetic energy on Th and 32% on S (18% on S2 and 14% on S1). Under 40 cm⁻¹ the fit can be off by tens of cm⁻¹, and can hide a weak instability. A mode can be low because its atoms are heavy, so these shares needn't show which atom is held most loosely.", "A separate calculation of its harmonic spectrum, by frozen waves, found no imaginary mode at its own wavevectors."]}, "run_times": {"this_property": ["Drawing of randomly displaced supercells: 2 s on 4 vCPUs (AMD EPYC).", "r²SCAN+rVV10 single point, 82 runs: from 8 s (54 atoms, 6 k-points) to 44 s (90 atoms, 12 k-points) on 16 vCPUs, summing to 25 min.", "r²SCAN DFPT permittivity and Born charges with their ground state (18 atoms, 36 k-points, further k-points of its own for the field's response): 22 s on 16 vCPUs (AMD EPYC).", "phono3py and FourPhonon, phonon Boltzmann transport with three-phonon scattering and randomly sampled four-phonon processes, after a fit of force constants to given forces (18 atoms, 405 three-phonon q-points): 6.5 min on 16 vCPUs (Intel Xeon).", "Together these used 8.6 vCPU-hours."]}}